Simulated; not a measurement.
{"material": "amorphous Mg₀.₆Zr₀.₄O₁.₄ on 4H-SiC", "family": "amorphous insulators on GaN and silicon carbide", "design": {"channel": "4H-SiC", "host": "Mg", "guest": "Zr", "share": 0.4, "nitrogen": 0}, "what": "one periodic stack of amorphous Mg₀.₆Zr₀.₄O₁.₄ and 4H-SiC(0001), with two interfaces", "formula": "Mg27Zr18C120H24O75Si120", "method": "Quenched from the melt with the learned potential PET-MAD, and partly relaxed in r²SCAN with the channel's inner planes held. The barriers use this stack's line-up, HSE06 edges for the channel, and dielectric-dependent PBE0 edges for the vibrating glass. The channel is two mirrored halves, whose backs are capped with hydrogen and face each other across a gap.", "check_against_measurements": {"summary": "Barriers for holes were compared with 18 photoemission values from three groups, mostly of simple oxides on GaN. A change of insulator within one group's values was 0.63 eV off, against 1.03 eV for predicting no change, but among the metal oxides alone it was hardly better than predicting no change. Barriers for electrons failed the same check (1.6 eV off, no better than no change), and oxynitrides, the interface's own dipole and the other properties are unchecked.", "properties": {"barrier for holes": {"bar": "missed, with an error in a change of 0.63 eV, where 0.5 was allowed and predicting no change gives 1.03", "least_change_taken_as_resolved": "0.65 eV"}}, "failed": {"barrier for electrons": "an error in a change of 1.63 eV, against a bar of 0.50 and 1.60 for predicting no change"}}, "known_limit": "Against 12 measured cases on GaN and SiC, ten of this method's conduction edges were within about 0.8 eV, as often high as low. MgO's was about 3 eV too low, and that of an oxide of Al and Ti 1.5 eV too high. So a change in the barrier for electrons between insulators was no better than predicting none.", "caveats": ["By our own rule, a cell is partly crystallised if its cations' strongest Bragg peak is over half a perfect crystal's. Glassy ones have 0.15 to 0.4 of it, and some lie between.", "The hybrid's gaps of these glasses can miss those of real films by about 2 eV either way. Silica's is 9.9 eV against a measured 8.9 (Afanas'ev and Stesmans, 2000), and MgO's barriers on GaN are 2.3 eV for holes and 0.1 for electrons, against a measured 1.2 and 2.8 (Supardan and colleagues, 2019)."], "why_null": "On GaN, this method put the conduction edge about 3 eV too low for MgO, and 1.5 eV too high for an oxide of Al and Ti, so it gives no barrier for electrons for insulators like those.", "quench_ps": 13.8, "partly_crystallised": false, "strongest_bragg_peak_of_the_cations": 0.234, "barriers_ev": {"electrons": null, "holes": 2.608}, "r2scan_gap_at_one_k_point_ev": 2.548, "largest_force_left_ev_angstrom": 0.06, "structure_from_learned_potential": {"lattice_angstrom": [[9.228, 5.328, 0.0], [-9.228, 5.328, 0.0], [0.0, 0.0, 46.228]], "sites_fractional": [["Si", 0.9945, 0.5004, 0.5933], ["Si", 0.1634, 0.8343, 0.5922], ["Si", 0.0023, 0.0026, 0.5934], ["Si", 0.1657, 0.3314, 0.5917], ["Si", 0.3267, 0.6611, 0.5915], ["Si", 0.333, 0.1687, 0.5924], ["Si", 0.4982, 0.5003, 0.595], ["Si", 0.6678, 0.8323, 0.5922], ["Si", 0.4983, 0.9961, 0.5922], ["Si", 0.6657, 0.3363, 0.5947], ["Si", 0.8318, 0.6694, 0.5923], ["Si", 0.8313, 0.1668, 0.5957], ["C", 0.1629, 0.6663, 0.5793], ["C", 0.3334, 0.0007, 0.5794], ["C", 0.1667, 0.1665, 0.5788], ["C", 0.3316, 0.4982, 0.5791], ["C", 0.4976, 0.8297, 0.5792], ["C", 0.4996, 0.3343, 0.5799], ["C", 0.6639, 0.6656, 0.5792], ["C", 0.8342, 0.0024, 0.5805], ["C", 0.6656, 0.1669, 0.5811], ["C", 0.8304, 0.5002, 0.5793], ["C", 0.9989, 0.8359, 0.5787], ["C", 0.9971, 0.3326, 0.5803], ["Si", 0.1656, 0.6664, 0.5383], ["Si", 0.3335, 0.0004, 0.5383], ["Si", 0.1667, 0.1665, 0.5381], ["Si", 0.3334, 0.4996, 0.5383], ["Si", 0.4995, 0.8325, 0.5382], ["Si", 0.5003, 0.3339, 0.5389], ["Si", 0.6658, 0.666, 0.5385], ["Si", 0.8337, 0.0008, 0.5389], ["Si", 0.6669, 0.1671, 0.5391], ["Si", 0.8325, 0.4998, 0.5386], ["Si", 0.9997, 0.8339, 0.5382], ["Si", 0.9989, 0.3329, 0.5389], ["C", 0.1667, 0.5, 0.5248], ["C", 0.3333, 0.8333, 0.5248], ["C", 0.1667, 1.0, 0.5248], ["C", 0.3333, 0.3333, 0.5248], ["C", 0.5, 0.6667, 0.5248], ["C", 0.5, 0.1667, 0.5248], ["C", 0.6667, 0.5, 0.5248], ["C", 0.8333, 0.8333, 0.5248], ["C", 0.6667, 1.0, 0.5248], ["C", 0.8333, 0.3333, 0.5248], ["C", 0.0, 0.6667, 0.5248], ["C", 0.0, 0.1667, 0.5248], ["Si", 0.1667, 0.5, 0.4839], ["Si", 0.3333, 0.8333, 0.4839], ["Si", 0.1667, 1.0, 0.4839], ["Si", 0.3333, 0.3333, 0.4839], ["Si", 0.5, 0.6667, 0.4839], ["Si", 0.5, 0.1667, 0.4839], ["Si", 0.6667, 0.5, 0.4839], ["Si", 0.8333, 0.8333, 0.4839], ["Si", 0.6667, 1.0, 0.4839], ["Si", 0.8333, 0.3333, 0.4839], ["Si", 0.0, 0.6667, 0.4839], ["Si", 0.0, 0.1667, 0.4839], ["C", 0.1667, 0.6667, 0.4702], ["C", 0.3333, 0.0, 0.4702], ["C", 0.1667, 0.1667, 0.4702], ["C", 0.3333, 0.5, 0.4702], ["C", 0.5, 0.8333, 0.4702], ["C", 0.5, 0.3333, 0.4702], ["C", 0.6667, 0.6667, 0.4702], ["C", 0.8333, 0.0, 0.4702], ["C", 0.6667, 0.1667, 0.4702], ["C", 0.8333, 0.5, 0.4702], ["C", 0.0, 0.8333, 0.4702], ["C", 0.0, 0.3333, 0.4702], ["Si", 0.1667, 0.6667, 0.4294], ["Si", 0.3333, 0.0, 0.4294], ["Si", 0.1667, 0.1667, 0.4294], ["Si", 0.3333, 0.5, 0.4294], ["Si", 0.5, 0.8333, 0.4294], ["Si", 0.5, 0.3333, 0.4294], ["Si", 0.6667, 0.6667, 0.4294], ["Si", 0.8333, 0.0, 0.4294], ["Si", 0.6667, 0.1667, 0.4294], ["Si", 0.8333, 0.5, 0.4294], ["Si", 0.0, 0.8333, 0.4294], ["Si", 0.0, 0.3333, 0.4294], ["C", 1.0, 0.5, 0.4159], ["C", 0.1667, 0.8333, 0.4159], ["C", 0.0, 0.0, 0.4159], ["C", 0.1667, 0.3333, 0.4159], ["C", 0.3333, 0.6667, 0.4159], ["C", 0.3333, 0.1667, 0.4159], ["C", 0.5, 0.5, 0.4159], ["C", 0.6667, 0.8333, 0.4159], ["C", 0.5, 1.0, 0.4159], ["C", 0.6667, 0.3333, 0.4159], ["C", 0.8333, 0.6667, 0.4159], ["C", 0.8333, 0.1667, 0.4159], ["Si", 1.0, 0.5, 0.3749], ["Si", 0.1667, 0.8333, 0.3749], ["Si", 0.0, 0.0, 0.3749], ["Si", 0.1667, 0.3333, 0.3749], ["Si", 0.3333, 0.6667, 0.3749], ["Si", 0.3333, 0.1667, 0.3749], ["Si", 0.5, 0.5, 0.3749], ["Si", 0.6667, 0.8333, 0.3749], ["Si", 0.5, 1.0, 0.3749], ["Si", 0.6667, 0.3333, 0.3749], ["Si", 0.8333, 0.6667, 0.3749], ["Si", 0.8333, 0.1667, 0.3749], ["C", 0.1667, 0.6667, 0.3613], ["C", 0.3333, 0.0, 0.3613], ["C", 0.1667, 0.1667, 0.3613], ["C", 0.3333, 0.5, 0.3613], ["C", 0.5, 0.8333, 0.3613], ["C", 0.5, 0.3333, 0.3613], ["C", 0.6667, 0.6667, 0.3613], ["C", 0.8333, 0.0, 0.3613], ["C", 0.6667, 0.1667, 0.3613], ["C", 0.8333, 0.5, 0.3613], ["C", 0.0, 0.8333, 0.3613], ["C", 0.0, 0.3333, 0.3613], ["H", 0.1667, 0.6667, 0.3382], ["H", 0.3333, 0.0, 0.3382], ["H", 0.1667, 0.1667, 0.3382], ["H", 0.3333, 0.5, 0.3382], ["H", 0.5, 0.8333, 0.3382], ["H", 0.5, 0.3333, 0.3382], ["H", 0.6667, 0.6667, 0.3382], ["H", 0.8333, 0.0, 0.3382], ["H", 0.6667, 0.1667, 0.3382], ["H", 0.8333, 0.5, 0.3382], ["H", 0.0, 0.8333, 0.3382], ["H", 0.0, 0.3333, 0.3382], ["Si", 0.0008, 0.5021, 0.0002], ["Si", 0.1733, 0.8363, 0.9999], ["Si", 0.0042, 0.0045, 0.9994], ["Si", 0.1687, 0.3364, 0.9983], ["Si", 0.3332, 0.6679, 0.0002], ["Si", 0.3378, 0.1693, 0.9997], ["Si", 0.5009, 0.5013, 0.9999], ["Si", 0.6651, 0.833, 0.998], ["Si", 0.5038, 0.0055, 0.0018], ["Si", 0.6695, 0.3365, 0.0005], ["Si", 0.8351, 0.6688, 0.9996], ["Si", 0.8338, 0.1705, 0.0], ["C", 0.1673, 0.6682, 0.0135], ["C", 0.3352, 0.0023, 0.014], ["C", 0.1699, 0.1696, 0.013], ["C", 0.3346, 0.5021, 0.0134], ["C", 0.5011, 0.8351, 0.0133], ["C", 0.502, 0.3353, 0.0135], ["C", 0.669, 0.6696, 0.013], ["C", 0.8339, 0.0009, 0.012], ["C", 0.6694, 0.1708, 0.0146], ["C", 0.8356, 0.5036, 0.0137], ["C", 0.0036, 0.8358, 0.0124], ["C", 0.0015, 0.3357, 0.0132], ["Si", 0.1667, 0.6668, 0.0545], ["Si", 0.3333, 0.0004, 0.0547], ["Si", 0.1673, 0.1674, 0.054], ["Si", 0.3334, 0.5001, 0.0542], ["Si", 0.5004, 0.8333, 0.0543], ["Si", 0.5001, 0.3336, 0.0544], ["Si", 0.6671, 0.6675, 0.0541], ["Si", 0.8332, 0.9999, 0.0538], ["Si", 0.6673, 0.1676, 0.0549], ["Si", 0.8337, 0.5006, 0.0545], ["Si", 0.0006, 0.8338, 0.0541], ["Si", 0.0004, 0.3337, 0.0542], ["C", 0.1667, 0.5, 0.068], ["C", 0.3333, 0.8333, 0.068], ["C", 0.1667, 1.0, 0.068], ["C", 0.3333, 0.3333, 0.068], ["C", 0.5, 0.6667, 0.068], ["C", 0.5, 0.1667, 0.068], ["C", 0.6667, 0.5, 0.068], ["C", 0.8333, 0.8333, 0.068], ["C", 0.6667, 1.0, 0.068], ["C", 0.8333, 0.3333, 0.068], ["C", 0.0, 0.6667, 0.068], ["C", 0.0, 0.1667, 0.068], ["Si", 0.1667, 0.5, 0.1089], ["Si", 0.3333, 0.8333, 0.1089], ["Si", 0.1667, 1.0, 0.1089], ["Si", 0.3333, 0.3333, 0.1089], ["Si", 0.5, 0.6667, 0.1089], ["Si", 0.5, 0.1667, 0.1089], ["Si", 0.6667, 0.5, 0.1089], ["Si", 0.8333, 0.8333, 0.1089], ["Si", 0.6667, 1.0, 0.1089], ["Si", 0.8333, 0.3333, 0.1089], ["Si", 0.0, 0.6667, 0.1089], ["Si", 0.0, 0.1667, 0.1089], ["C", 0.1667, 0.6667, 0.1226], ["C", 0.3333, 0.0, 0.1226], ["C", 0.1667, 0.1667, 0.1226], ["C", 0.3333, 0.5, 0.1226], ["C", 0.5, 0.8333, 0.1226], ["C", 0.5, 0.3333, 0.1226], ["C", 0.6667, 0.6667, 0.1226], ["C", 0.8333, 0.0, 0.1226], ["C", 0.6667, 0.1667, 0.1226], ["C", 0.8333, 0.5, 0.1226], ["C", 0.0, 0.8333, 0.1226], ["C", 0.0, 0.3333, 0.1226], ["Si", 0.1667, 0.6667, 0.1634], ["Si", 0.3333, 0.0, 0.1634], ["Si", 0.1667, 0.1667, 0.1634], ["Si", 0.3333, 0.5, 0.1634], ["Si", 0.5, 0.8333, 0.1634], ["Si", 0.5, 0.3333, 0.1634], ["Si", 0.6667, 0.6667, 0.1634], ["Si", 0.8333, 0.0, 0.1634], ["Si", 0.6667, 0.1667, 0.1634], ["Si", 0.8333, 0.5, 0.1634], ["Si", 0.0, 0.8333, 0.1634], ["Si", 0.0, 0.3333, 0.1634], ["C", 1.0, 0.5, 0.1769], ["C", 0.1667, 0.8333, 0.1769], ["C", 0.0, 0.0, 0.1769], ["C", 0.1667, 0.3333, 0.1769], ["C", 0.3333, 0.6667, 0.1769], ["C", 0.3333, 0.1667, 0.1769], ["C", 0.5, 0.5, 0.1769], ["C", 0.6667, 0.8333, 0.1769], ["C", 0.5, 1.0, 0.1769], ["C", 0.6667, 0.3333, 0.1769], ["C", 0.8333, 0.6667, 0.1769], ["C", 0.8333, 0.1667, 0.1769], ["Si", 1.0, 0.5, 0.2179], ["Si", 0.1667, 0.8333, 0.2179], ["Si", 0.0, 0.0, 0.2179], ["Si", 0.1667, 0.3333, 0.2179], ["Si", 0.3333, 0.6667, 0.2179], ["Si", 0.3333, 0.1667, 0.2179], ["Si", 0.5, 0.5, 0.2179], ["Si", 0.6667, 0.8333, 0.2179], ["Si", 0.5, 1.0, 0.2179], ["Si", 0.6667, 0.3333, 0.2179], ["Si", 0.8333, 0.6667, 0.2179], ["Si", 0.8333, 0.1667, 0.2179], ["C", 0.1667, 0.6667, 0.2315], ["C", 0.3333, 0.0, 0.2315], ["C", 0.1667, 0.1667, 0.2315], ["C", 0.3333, 0.5, 0.2315], ["C", 0.5, 0.8333, 0.2315], ["C", 0.5, 0.3333, 0.2315], ["C", 0.6667, 0.6667, 0.2315], ["C", 0.8333, 0.0, 0.2315], ["C", 0.6667, 0.1667, 0.2315], ["C", 0.8333, 0.5, 0.2315], ["C", 0.0, 0.8333, 0.2315], ["C", 0.0, 0.3333, 0.2315], ["H", 0.1667, 0.6667, 0.2547], ["H", 0.3333, 0.0, 0.2547], ["H", 0.1667, 0.1667, 0.2547], ["H", 0.3333, 0.5, 0.2547], ["H", 0.5, 0.8333, 0.2547], ["H", 0.5, 0.3333, 0.2547], ["H", 0.6667, 0.6667, 0.2547], ["H", 0.8333, 0.0, 0.2547], ["H", 0.6667, 0.1667, 0.2547], ["H", 0.8333, 0.5, 0.2547], ["H", 0.0, 0.8333, 0.2547], ["H", 0.0, 0.3333, 0.2547], ["O", 0.1633, 0.8474, 0.6274], ["Zr", 0.8078, 0.1388, 0.6752], ["O", 0.6599, 0.8917, 0.8734], ["O", 0.1855, 0.8379, 0.9635], ["O", 0.9305, 0.0511, 0.6825], ["O", 0.3207, 0.3009, 0.6825], ["O", 0.2977, 0.4432, 0.7337], ["O", 0.9898, 0.5014, 0.6288], ["O", 0.975, 0.8056, 0.7316], ["O", 0.0941, 0.728, 0.9106], ["O", 0.9417, 0.6677, 0.6807], ["O", 0.3213, 0.5912, 0.9093], ["O", 0.7726, 0.4363, 0.7426], ["Mg", 0.4781, 0.6474, 0.9422], ["Zr", 0.9, 0.3891, 0.8402], ["Zr", 0.0085, 0.8388, 0.9387], ["O", 0.02, 0.3254, 0.7526], ["O", 0.4866, 0.9726, 0.6283], ["Mg", 0.4506, 0.5985, 0.7673], ["O", 0.7695, 0.2298, 0.7096], ["O", 0.1688, 0.3338, 0.9637], ["Zr", 0.3727, 0.02, 0.9347], ["O", 0.4225, 0.3218, 0.8613], ["O", 0.6698, 0.3498, 0.6302], ["Mg", 0.244, 0.7727, 0.7592], ["Mg", 0.6042, 0.1536, 0.8149], ["Mg", 0.502, 0.3416, 0.652], ["Zr", 0.1735, 0.2676, 0.7652], ["Zr", 0.463, 0.4932, 0.7051], ["O", 0.4783, 0.9202, 0.9157], ["O", 0.3411, 0.4114, 0.789], ["Mg", 0.6586, 0.9162, 0.7697], ["Mg", 0.1159, 0.7838, 0.7036], ["O", 0.147, 0.1122, 0.7364], ["Mg", 0.2689, 0.1317, 0.8821], ["O", 0.5952, 0.5819, 0.7401], ["O", 0.4955, 0.6093, 0.8504], ["Zr", 0.8115, 0.2804, 0.7565], ["O", 0.1892, 0.6594, 0.7232], ["Mg", 0.8346, 0.5252, 0.6498], ["O", 0.8399, 0.6802, 0.6271], ["Mg", 0.6617, 0.9995, 0.9432], ["O", 0.8179, 0.1724, 0.9648], ["Mg", 0.7056, 0.7458, 0.8861], ["O", 0.6476, 0.8278, 0.9622], ["O", 0.4695, 0.2545, 0.7384], ["Zr", 0.167, 0.6053, 0.9315], ["Mg", 0.6192, 0.2904, 0.7078], ["O", 0.0156, 0.005, 0.9635], ["Zr", 0.7027, 0.665, 0.8186], ["O", 0.1612, 0.9907, 0.6787], ["Mg", 0.0155, 0.2603, 0.8923], ["Zr", 0.4936, 0.7923, 0.651], ["O", 0.1883, 0.0178, 0.9195], ["Mg", 0.5973, 0.3325, 0.8807], ["O", 0.0055, 0.5997, 0.8496], ["O", 0.4722, 0.1588, 0.6795], ["O", 0.5649, 0.5709, 0.9088], ["O", 0.4462, 0.6604, 0.6879], ["Mg", 0.9551, 0.9763, 0.7181], ["O", 0.3253, 0.6648, 0.9646], ["O", 0.0199, 0.4219, 0.9128], ["O", 0.6098, 0.9501, 0.6842], ["Zr", 0.0084, 0.7611, 0.8711], ["Mg", 0.2388, 0.0155, 0.8166], ["O", 0.7967, 0.684, 0.8569], ["Mg", 0.9933, 0.8311, 0.6505], ["O", 0.8395, 0.672, 0.9634], ["O", 0.4322, 0.1662, 0.804], ["O", 0.1633, 0.3257, 0.6276], ["O", 0.3161, 0.6483, 0.6277], ["O", 0.5102, 0.0206, 0.9665], ["Mg", 0.1272, 0.4506, 0.7174], ["O", 0.6617, 0.8325, 0.6278], ["O", 0.3383, 0.9482, 0.7287], ["Zr", 0.597, 0.0374, 0.8801], ["O", 0.2032, 0.8992, 0.7814], ["Mg", 0.1903, 0.1915, 0.9419], ["O", 0.6317, 0.4662, 0.6884], ["O", 0.0593, 0.3354, 0.6794], ["O", 0.5082, 0.5071, 0.9648], ["O", 0.3184, 0.8219, 0.6745], ["Zr", 0.4239, 0.8323, 0.7124], ["Mg", 0.3095, 0.1302, 0.7106], ["Zr", 0.3878, 0.4771, 0.8835], ["O", 0.774, 0.1528, 0.9092], ["O", 0.3319, 0.1687, 0.6287], ["Mg", 0.4284, 0.3393, 0.818], ["O", 0.5999, 0.766, 0.8003], ["Mg", 0.417, 0.0835, 0.7642], ["O", 0.493, 0.4957, 0.6297], ["Zr", 0.3358, 0.0007, 0.6538], ["O", 0.827, 0.1658, 0.6318], ["O", 0.8912, 0.7712, 0.7997], ["Zr", 0.0115, 0.9146, 0.7712], ["Zr", 0.8296, 0.3361, 0.9351], ["O", 0.0099, 0.3057, 0.8527], ["O", 0.3437, 0.1636, 0.964], ["O", 0.6233, 0.4727, 0.803], ["Mg", 0.5994, 0.4234, 0.7621], ["O", 0.5135, 0.975, 0.8392], ["O", 0.447, 0.7769, 0.7537], ["Mg", 0.8097, 0.6109, 0.7156], ["O", 0.6948, 0.2561, 0.8557], ["O", 0.1584, 0.9547, 0.8558], ["Mg", 0.1388, 0.4788, 0.6471], ["O", 0.9992, 0.5027, 0.964], ["Zr", 0.1299, 0.1829, 0.6605], ["Mg", 0.6607, 0.5031, 0.9413], ["O", 0.6275, 0.0914, 0.7699], ["O", 0.2062, 0.2721, 0.8997], ["O", 0.1276, 0.1067, 0.7949], ["O", 0.8972, 0.8173, 0.904], ["O", 0.0179, 0.0129, 0.6291], ["O", 0.6822, 0.3496, 0.9652], ["O", 0.4631, 0.143, 0.8989], ["Mg", 0.5316, 0.8034, 0.8383], ["O", 0.8218, 0.3206, 0.8], ["O", 0.854, 0.9663, 0.7551], ["O", 0.7392, 0.4261, 0.9114]]}, "structure_after_r2scan": {"lattice_angstrom": [[9.228, 5.328, 0.0], [-9.228, 5.328, 0.0], [0.0, 0.0, 46.228]], "sites_fractional": [["Si", 0.9949, 0.4995, 0.5932], ["Si", 0.1634, 0.833, 0.5922], ["Si", 0.0018, 0.0012, 0.5933], ["Si", 0.1659, 0.3304, 0.5916], ["Si", 0.3268, 0.6601, 0.5914], ["Si", 0.333, 0.1676, 0.5924], ["Si", 0.4983, 0.4994, 0.5949], ["Si", 0.6677, 0.8313, 0.5922], ["Si", 0.4983, 0.9948, 0.5923], ["Si", 0.6656, 0.3353, 0.5946], ["Si", 0.8318, 0.6684, 0.5923], ["Si", 0.8313, 0.1659, 0.5955], ["C", 0.1632, 0.6656, 0.5793], ["C", 0.3334, 0.9997, 0.5795], ["C", 0.1666, 0.1656, 0.5789], ["C", 0.3316, 0.4973, 0.579], ["C", 0.4977, 0.829, 0.5792], ["C", 0.4994, 0.3333, 0.5799], ["C", 0.6642, 0.665, 0.5792], ["C", 0.8339, 0.0014, 0.5805], ["C", 0.6654, 0.1658, 0.5812], ["C", 0.8306, 0.4995, 0.5793], ["C", 0.999, 0.8348, 0.5787], ["C", 0.9974, 0.3319, 0.5803], ["Si", 0.1656, 0.6662, 0.5383], ["Si", 0.3336, 0.0002, 0.5384], ["Si", 0.1667, 0.1663, 0.5382], ["Si", 0.3334, 0.4994, 0.5383], ["Si", 0.4995, 0.8322, 0.5382], ["Si", 0.5002, 0.3337, 0.5389], ["Si", 0.6658, 0.6658, 0.5386], ["Si", 0.8338, 0.0005, 0.5389], ["Si", 0.6667, 0.1668, 0.5392], ["Si", 0.8326, 0.4996, 0.5386], ["Si", 0.9997, 0.8337, 0.5383], ["Si", 0.9989, 0.3327, 0.5389], ["C", 0.1667, 0.5, 0.5248], ["C", 0.3333, 0.8333, 0.5248], ["C", 0.1667, 1.0, 0.5248], ["C", 0.3333, 0.3333, 0.5248], ["C", 0.5, 0.6667, 0.5248], ["C", 0.5, 0.1667, 0.5248], ["C", 0.6667, 0.5, 0.5248], ["C", 0.8333, 0.8333, 0.5248], ["C", 0.6667, 1.0, 0.5248], ["C", 0.8333, 0.3333, 0.5248], ["C", 0.0, 0.6667, 0.5248], ["C", 0.0, 0.1667, 0.5248], ["Si", 0.1667, 0.5, 0.4839], ["Si", 0.3333, 0.8333, 0.4839], ["Si", 0.1667, 1.0, 0.4839], ["Si", 0.3333, 0.3333, 0.4839], ["Si", 0.5, 0.6667, 0.4839], ["Si", 0.5, 0.1667, 0.4839], ["Si", 0.6667, 0.5, 0.4839], ["Si", 0.8333, 0.8333, 0.4839], ["Si", 0.6667, 1.0, 0.4839], ["Si", 0.8333, 0.3333, 0.4839], ["Si", 0.0, 0.6667, 0.4839], ["Si", 0.0, 0.1667, 0.4839], ["C", 0.1667, 0.6667, 0.4702], ["C", 0.3333, 0.0, 0.4702], ["C", 0.1667, 0.1667, 0.4702], ["C", 0.3333, 0.5, 0.4702], ["C", 0.5, 0.8333, 0.4702], ["C", 0.5, 0.3333, 0.4702], ["C", 0.6667, 0.6667, 0.4702], ["C", 0.8333, 0.0, 0.4702], ["C", 0.6667, 0.1667, 0.4702], ["C", 0.8333, 0.5, 0.4702], ["C", 0.0, 0.8333, 0.4702], ["C", 0.0, 0.3333, 0.4702], ["Si", 0.1667, 0.6667, 0.4294], ["Si", 0.3333, 0.0, 0.4294], ["Si", 0.1667, 0.1667, 0.4294], ["Si", 0.3333, 0.5, 0.4294], ["Si", 0.5, 0.8333, 0.4294], ["Si", 0.5, 0.3333, 0.4294], ["Si", 0.6667, 0.6667, 0.4294], ["Si", 0.8333, 0.0, 0.4294], ["Si", 0.6667, 0.1667, 0.4294], ["Si", 0.8333, 0.5, 0.4294], ["Si", 0.0, 0.8333, 0.4294], ["Si", 0.0, 0.3333, 0.4294], ["C", 1.0, 0.5, 0.4159], ["C", 0.1667, 0.8333, 0.4159], ["C", 0.0, 0.0, 0.4159], ["C", 0.1667, 0.3333, 0.4159], ["C", 0.3333, 0.6667, 0.4159], ["C", 0.3333, 0.1667, 0.4159], ["C", 0.5, 0.5, 0.4159], ["C", 0.6667, 0.8333, 0.4159], ["C", 0.5, 1.0, 0.4159], ["C", 0.6667, 0.3333, 0.4159], ["C", 0.8333, 0.6667, 0.4159], ["C", 0.8333, 0.1667, 0.4159], ["Si", 1.0, 0.5, 0.3749], ["Si", 0.1667, 0.8333, 0.3749], ["Si", 0.0, 0.0, 0.3749], ["Si", 0.1667, 0.3333, 0.3749], ["Si", 0.3333, 0.6667, 0.3749], ["Si", 0.3333, 0.1667, 0.3749], ["Si", 0.5, 0.5, 0.3749], ["Si", 0.6667, 0.8333, 0.3749], ["Si", 0.5, 1.0, 0.3749], ["Si", 0.6667, 0.3333, 0.3749], ["Si", 0.8333, 0.6667, 0.3749], ["Si", 0.8333, 0.1667, 0.3749], ["C", 0.1667, 0.6667, 0.3613], ["C", 0.3333, 0.0, 0.3613], ["C", 0.1667, 0.1667, 0.3613], ["C", 0.3333, 0.5, 0.3613], ["C", 0.5, 0.8333, 0.3613], ["C", 0.5, 0.3333, 0.3613], ["C", 0.6667, 0.6667, 0.3613], ["C", 0.8333, 0.0, 0.3613], ["C", 0.6667, 0.1667, 0.3613], ["C", 0.8333, 0.5, 0.3613], ["C", 0.0, 0.8333, 0.3613], ["C", 0.0, 0.3333, 0.3613], ["H", 0.1667, 0.6667, 0.3382], ["H", 0.3333, 0.0, 0.3382], ["H", 0.1667, 0.1667, 0.3382], ["H", 0.3333, 0.5, 0.3382], ["H", 0.5, 0.8333, 0.3382], ["H", 0.5, 0.3333, 0.3382], ["H", 0.6667, 0.6667, 0.3382], ["H", 0.8333, 0.0, 0.3382], ["H", 0.6667, 0.1667, 0.3382], ["H", 0.8333, 0.5, 0.3382], ["H", 0.0, 0.8333, 0.3382], ["H", 0.0, 0.3333, 0.3382], ["Si", 0.9998, 0.5001, 0.0001], ["Si", 0.1722, 0.8347, 0.0001], ["Si", 0.0029, 0.0029, 0.9993], ["Si", 0.1679, 0.3347, 0.9982], ["Si", 0.3322, 0.666, 0.0002], ["Si", 0.3374, 0.168, 0.9997], ["Si", 0.5003, 0.4996, 0.9999], ["Si", 0.664, 0.8311, 0.9981], ["Si", 0.5027, 0.004, 0.0017], ["Si", 0.6687, 0.3348, 0.0006], ["Si", 0.8339, 0.6671, 0.9997], ["Si", 0.8329, 0.1687, 0.0], ["C", 0.1665, 0.6666, 0.0134], ["C", 0.3346, 0.001, 0.014], ["C", 0.1692, 0.1681, 0.0129], ["C", 0.334, 0.5006, 0.0133], ["C", 0.5, 0.8338, 0.0132], ["C", 0.5015, 0.334, 0.0135], ["C", 0.668, 0.668, 0.013], ["C", 0.8332, 0.9996, 0.0119], ["C", 0.6686, 0.1692, 0.0146], ["C", 0.835, 0.5022, 0.0136], ["C", 0.0027, 0.8345, 0.0125], ["C", 0.001, 0.3343, 0.013], ["Si", 0.1664, 0.6664, 0.0544], ["Si", 0.3332, 0.0001, 0.0547], ["Si", 0.1672, 0.1671, 0.0539], ["Si", 0.3332, 0.4998, 0.0541], ["Si", 0.5001, 0.8329, 0.0542], ["Si", 0.5, 0.3332, 0.0543], ["Si", 0.6669, 0.6671, 0.0541], ["Si", 0.833, 0.9996, 0.0537], ["Si", 0.6671, 0.1673, 0.0548], ["Si", 0.8335, 0.5003, 0.0544], ["Si", 0.0005, 0.8334, 0.0541], ["Si", 0.0002, 0.3334, 0.0541], ["C", 0.1667, 0.5, 0.068], ["C", 0.3333, 0.8333, 0.068], ["C", 0.1667, 1.0, 0.068], ["C", 0.3333, 0.3333, 0.068], ["C", 0.5, 0.6667, 0.068], ["C", 0.5, 0.1667, 0.068], ["C", 0.6667, 0.5, 0.068], ["C", 0.8333, 0.8333, 0.068], ["C", 0.6667, 1.0, 0.068], ["C", 0.8333, 0.3333, 0.068], ["C", 0.0, 0.6667, 0.068], ["C", 0.0, 0.1667, 0.068], ["Si", 0.1667, 0.5, 0.1089], ["Si", 0.3333, 0.8333, 0.1089], ["Si", 0.1667, 1.0, 0.1089], ["Si", 0.3333, 0.3333, 0.1089], ["Si", 0.5, 0.6667, 0.1089], ["Si", 0.5, 0.1667, 0.1089], ["Si", 0.6667, 0.5, 0.1089], ["Si", 0.8333, 0.8333, 0.1089], ["Si", 0.6667, 1.0, 0.1089], ["Si", 0.8333, 0.3333, 0.1089], ["Si", 0.0, 0.6667, 0.1089], ["Si", 0.0, 0.1667, 0.1089], ["C", 0.1667, 0.6667, 0.1226], ["C", 0.3333, 0.0, 0.1226], ["C", 0.1667, 0.1667, 0.1226], ["C", 0.3333, 0.5, 0.1226], ["C", 0.5, 0.8333, 0.1226], ["C", 0.5, 0.3333, 0.1226], ["C", 0.6667, 0.6667, 0.1226], ["C", 0.8333, 0.0, 0.1226], ["C", 0.6667, 0.1667, 0.1226], ["C", 0.8333, 0.5, 0.1226], ["C", 0.0, 0.8333, 0.1226], ["C", 0.0, 0.3333, 0.1226], ["Si", 0.1667, 0.6667, 0.1634], ["Si", 0.3333, 0.0, 0.1634], ["Si", 0.1667, 0.1667, 0.1634], ["Si", 0.3333, 0.5, 0.1634], ["Si", 0.5, 0.8333, 0.1634], ["Si", 0.5, 0.3333, 0.1634], ["Si", 0.6667, 0.6667, 0.1634], ["Si", 0.8333, 0.0, 0.1634], ["Si", 0.6667, 0.1667, 0.1634], ["Si", 0.8333, 0.5, 0.1634], ["Si", 0.0, 0.8333, 0.1634], ["Si", 0.0, 0.3333, 0.1634], ["C", 1.0, 0.5, 0.1769], ["C", 0.1667, 0.8333, 0.1769], ["C", 0.0, 0.0, 0.1769], ["C", 0.1667, 0.3333, 0.1769], ["C", 0.3333, 0.6667, 0.1769], ["C", 0.3333, 0.1667, 0.1769], ["C", 0.5, 0.5, 0.1769], ["C", 0.6667, 0.8333, 0.1769], ["C", 0.5, 1.0, 0.1769], ["C", 0.6667, 0.3333, 0.1769], ["C", 0.8333, 0.6667, 0.1769], ["C", 0.8333, 0.1667, 0.1769], ["Si", 1.0, 0.5, 0.2179], ["Si", 0.1667, 0.8333, 0.2179], ["Si", 0.0, 0.0, 0.2179], ["Si", 0.1667, 0.3333, 0.2179], ["Si", 0.3333, 0.6667, 0.2179], ["Si", 0.3333, 0.1667, 0.2179], ["Si", 0.5, 0.5, 0.2179], ["Si", 0.6667, 0.8333, 0.2179], ["Si", 0.5, 1.0, 0.2179], ["Si", 0.6667, 0.3333, 0.2179], ["Si", 0.8333, 0.6667, 0.2179], ["Si", 0.8333, 0.1667, 0.2179], ["C", 0.1667, 0.6667, 0.2315], ["C", 0.3333, 0.0, 0.2315], ["C", 0.1667, 0.1667, 0.2315], ["C", 0.3333, 0.5, 0.2315], ["C", 0.5, 0.8333, 0.2315], ["C", 0.5, 0.3333, 0.2315], ["C", 0.6667, 0.6667, 0.2315], ["C", 0.8333, 0.0, 0.2315], ["C", 0.6667, 0.1667, 0.2315], ["C", 0.8333, 0.5, 0.2315], ["C", 0.0, 0.8333, 0.2315], ["C", 0.0, 0.3333, 0.2315], ["H", 0.1667, 0.6667, 0.2547], ["H", 0.3333, 0.0, 0.2547], ["H", 0.1667, 0.1667, 0.2547], ["H", 0.3333, 0.5, 0.2547], ["H", 0.5, 0.8333, 0.2547], ["H", 0.5, 0.3333, 0.2547], ["H", 0.6667, 0.6667, 0.2547], ["H", 0.8333, 0.0, 0.2547], ["H", 0.6667, 0.1667, 0.2547], ["H", 0.8333, 0.5, 0.2547], ["H", 0.0, 0.8333, 0.2547], ["H", 0.0, 0.3333, 0.2547], ["O", 0.1632, 0.845, 0.6275], ["Zr", 0.8074, 0.1338, 0.6749], ["O", 0.6595, 0.8865, 0.8733], ["O", 0.184, 0.8366, 0.9636], ["O", 0.9309, 0.0473, 0.6824], ["O", 0.3205, 0.2967, 0.6824], ["O", 0.2963, 0.4367, 0.7338], ["O", 0.9904, 0.4996, 0.6287], ["O", 0.9746, 0.8004, 0.7316], ["O", 0.0931, 0.7234, 0.9109], ["O", 0.9401, 0.6633, 0.6806], ["O", 0.3193, 0.5845, 0.9091], ["O", 0.7717, 0.4303, 0.7428], ["Mg", 0.4768, 0.6431, 0.9424], ["Zr", 0.8969, 0.3821, 0.8406], ["Zr", 0.0076, 0.8354, 0.9392], ["O", 0.0192, 0.32, 0.7528], ["O", 0.4857, 0.9692, 0.6283], ["Mg", 0.449, 0.5928, 0.7673], ["O", 0.7708, 0.2264, 0.7093], ["O", 0.1678, 0.3314, 0.9635], ["Zr", 0.3704, 0.0157, 0.9351], ["O", 0.4203, 0.3155, 0.8613], ["O", 0.6686, 0.3484, 0.63], ["Mg", 0.2416, 0.7666, 0.7588], ["Mg", 0.6018, 0.147, 0.8152], ["Mg", 0.5012, 0.3398, 0.6518], ["Zr", 0.1724, 0.2617, 0.7652], ["Zr", 0.462, 0.4879, 0.7052], ["O", 0.4749, 0.9138, 0.9156], ["O", 0.3405, 0.4055, 0.789], ["Mg", 0.658, 0.9102, 0.7698], ["Mg", 0.1156, 0.7794, 0.7031], ["O", 0.1475, 0.1076, 0.7363], ["Mg", 0.2669, 0.1256, 0.8822], ["O", 0.5941, 0.5768, 0.7403], ["O", 0.493, 0.603, 0.8502], ["Zr", 0.8109, 0.2743, 0.7565], ["O", 0.1876, 0.6534, 0.7228], ["Mg", 0.8347, 0.5222, 0.6493], ["O", 0.8398, 0.6782, 0.6271], ["Mg", 0.6594, 0.9956, 0.9434], ["O", 0.8168, 0.1693, 0.9647], ["Mg", 0.7061, 0.7411, 0.8864], ["O", 0.6462, 0.8245, 0.9623], ["O", 0.4688, 0.2501, 0.7384], ["Zr", 0.166, 0.5995, 0.9316], ["Mg", 0.6189, 0.286, 0.7079], ["O", 0.0137, 0.002, 0.9634], ["Zr", 0.6999, 0.6579, 0.8189], ["O", 0.161, 0.9853, 0.6787], ["Mg", 0.0132, 0.254, 0.8927], ["Zr", 0.4932, 0.787, 0.6509], ["O", 0.1865, 0.0138, 0.9194], ["Mg", 0.596, 0.3271, 0.8808], ["O", 0.0061, 0.5931, 0.8502], ["O", 0.472, 0.1549, 0.6795], ["O", 0.5634, 0.5646, 0.9088], ["O", 0.4463, 0.6553, 0.6879], ["Mg", 0.9561, 0.9722, 0.718], ["O", 0.324, 0.6616, 0.9644], ["O", 0.0178, 0.4166, 0.9128], ["O", 0.6105, 0.9442, 0.6846], ["Zr", 0.0078, 0.7551, 0.8714], ["Mg", 0.2376, 0.0077, 0.8166], ["O", 0.795, 0.677, 0.857], ["Mg", 0.993, 0.8284, 0.6504], ["O", 0.8381, 0.6698, 0.9635], ["O", 0.4305, 0.1591, 0.8038], ["O", 0.1638, 0.324, 0.6275], ["O", 0.3162, 0.6463, 0.6276], ["O", 0.5088, 0.0176, 0.9664], ["Mg", 0.1263, 0.4444, 0.7173], ["O", 0.6611, 0.8303, 0.6278], ["O", 0.3376, 0.9436, 0.7287], ["Zr", 0.5939, 0.0307, 0.8804], ["O", 0.1996, 0.8902, 0.7814], ["Mg", 0.1892, 0.1879, 0.9421], ["O", 0.6306, 0.4619, 0.6886], ["O", 0.0594, 0.3311, 0.6792], ["O", 0.507, 0.5036, 0.9648], ["O", 0.3182, 0.8184, 0.6746], ["Zr", 0.4236, 0.8278, 0.7123], ["Mg", 0.3093, 0.125, 0.7105], ["Zr", 0.3868, 0.4718, 0.8836], ["O", 0.7708, 0.1479, 0.9092], ["O", 0.3318, 0.1665, 0.6288], ["Mg", 0.4265, 0.3321, 0.818], ["O", 0.5981, 0.7598, 0.8004], ["Mg", 0.4174, 0.0788, 0.7641], ["O", 0.4928, 0.495, 0.6297], ["Zr", 0.336, 0.9977, 0.6536], ["O", 0.8277, 0.1638, 0.6317], ["O", 0.8879, 0.7644, 0.7996], ["Zr", 0.0093, 0.9076, 0.7713], ["Zr", 0.8282, 0.3323, 0.9355], ["O", 0.0032, 0.295, 0.8529], ["O", 0.3425, 0.1609, 0.964], ["O", 0.6225, 0.4656, 0.8033], ["Mg", 0.5994, 0.4188, 0.7623], ["O", 0.5092, 0.9678, 0.8394], ["O", 0.4452, 0.7711, 0.7536], ["Mg", 0.8095, 0.6055, 0.7156], ["O", 0.6913, 0.2486, 0.8556], ["O", 0.1579, 0.9476, 0.8558], ["Mg", 0.1388, 0.4767, 0.647], ["O", 0.9979, 0.5003, 0.9639], ["Zr", 0.1303, 0.1807, 0.6601], ["Mg", 0.6604, 0.4998, 0.9415], ["O", 0.6267, 0.0858, 0.7696], ["O", 0.2049, 0.2669, 0.8996], ["O", 0.126, 0.0995, 0.7948], ["O", 0.898, 0.8126, 0.904], ["O", 0.0183, 0.0109, 0.629], ["O", 0.6807, 0.3457, 0.9651], ["O", 0.4616, 0.1381, 0.899], ["Mg", 0.53, 0.7974, 0.8384], ["O", 0.8212, 0.3138, 0.8002], ["O", 0.8537, 0.9611, 0.7551], ["O", 0.7392, 0.423, 0.9113]]}, "definitions": "The barrier for holes is the channel's valence edge less the insulator's, and that for electrons is the insulator's conduction edge less the channel's. By our own rule, the glass's valence edge passes over one filled level for every 20 anions, which in oxides usually puts it 0.2 to 0.7 eV under the highest, and with nitrogen can put it further. Its conduction edge passes over up to as many empty levels that are spread over fewer than ten atoms.", "run_times": ["r²SCAN and HSE06 on the channel's crystal (8 atoms): 8 s on 16 vCPUs (Intel Xeon).", "melt, quench and vibrations of the glass with PET-MAD, 6 runs (113 atoms): 1,947 to 2,046 s each on 4 vCPUs (AMD EPYC).", "r²SCAN relaxation of the glass in the DFT code, 6 runs (113 atoms): 136 to 338 s each on 16 vCPUs (AMD EPYC, Intel Xeon).", "levels of the glass in the DFT code, once with HSE06 and twice with dielectric-dependent PBE0, 6 runs (113 atoms): 216 to 600 s each on 16 vCPUs (AMD EPYC, Intel Xeon).", "melt and quench of the insulator on the channel with PET-MAD, 10 runs (288 atoms): 755 to 1,910 s each on 16 vCPUs (AMD EPYC, Intel Xeon).", "r²SCAN relaxation of the stack in the DFT code, 10 runs (384 atoms): 189 to 388 s each on 16 vCPUs (AMD EPYC, Intel Xeon)."]}